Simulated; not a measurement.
{"formula": "YCr3Fe9", "space_group": "Imm2", "property": "relaxed structure and formation energy", "method": {"name": "r²SCAN", "program": "dft", "known_error": "On magnetic metals in our tests, it missed measured formation enthalpies by 0.08 eV per atom and volumes by 2% on average. Its competing phases and elements may have used any of our builds. Put on one zero, their energies agreed within 0.13 meV per atom in nine of ten, but about one magnetic run in fifty ended in another state."}, "notes": ["A learned potential took the relaxation's first steps, and DFT finished it. No distortion of lower symmetry was looked for, except any that an order of spins or orbitals brings, so the crystal may be unstable against one.", "The hull is built from a list of measured and predicted phases of these elements, in the same method. Most of those were relaxed by a learned potential and then loosely by DFT, which in a few left the potential's cell as it was.", "In our tests the cohesive energies of 22 transition metals missed by 0.4 eV per atom on average, and a compound carries its elements' errors in proportion.", "The states at the Fermi level are averaged over about 0.1 eV.", "A label such as Cr1 counts that element's sites, in the structure's order.", "r²SCAN puts the magnetic metals Cr, Fe and Co too low in energy beside many of their compounds, so one that has been made can seem unstable, most of all where that element is among its competing phases. In our tests, the formation energies of CoSb, Co₂P, Zr₂Co, HfCo₂, FeGe, FeSi and Cr₃Si lay about 0.1 to 0.2 eV per atom above measured ones, but those of Pt's alloys with Cr or Fe (CrPt₃, FePt, FePt₃ and Fe₃Pt) lay about as far below.", "A non-collinear magnetic order, of which none was calculated, may be lower.", "r²SCAN can give a metal moments that are too large, or that the real one lacks, and can choose the wrong order."], "caution": "Some of these results are doubtful; see the notes after them.", "values": {"formation_energy_eV_per_atom": 0.09, "energy_above_hull_meV_per_atom": 96, "cohesive_energy_eV_per_atom": 4.26, "band_gap_eV": 0.0, "states_at_fermi_level_per_eV_per_atom": 0.43, "unenhanced_sommerfeld_coefficient_mJ_per_K2_per_mol_of_atoms": 1.02, "density_g_per_cm3": 7.02, "volume_Å3_per_atom": 13.61, "magnetic_order": "ferrimagnetic", "kind_of_order_is_decided_in_this_method": true, "net_moment_μB_per_formula_unit": 18.83, "dimensions_of_bonding": 3, "is_polar": true, "nearest_neighbours_Å": {"Cr–Cr": 2.28, "Fe–Fe": 2.4, "Cr–Fe": 2.44, "Y–Fe": 3.0}, "neighbours": {"Y": "17 Fe at 3.00 to 3.32 Å and 3 Cr (2 at 3.09 and 1 at 3.16 Å)", "Cr1": "9 Fe at 2.44 to 2.75 Å, 4 Cr at 2.95 Å and 1 Y at 3.16 Å", "Cr2": "3 Cr (1 at 2.28 and 2 at 2.95 Å), 10 Fe at 2.64 to 2.94 Å and 1 Y at 3.09 Å", "Fe1": "5 Cr (1 at 2.44 and 4 at 2.94 Å), 8 Fe (4 at 2.58, 2 at 2.70 and 2 at 2.73 Å) and 1 Y at 3.01 Å", "Fe2": "8 Fe (4 at 2.45, 2 at 2.60 and 2 at 2.73 Å), 2 Cr at 2.71 Å and 2 Y at 3.00 Å [distorted icosahedron]", "Fe3": "6 Fe (4 at 2.48 and 2 at 2.54 Å), 4 Cr (2 at 2.75 and 2 at 2.76 Å) and 2 Y at 3.06 Å [distorted icosahedron]", "Fe4": "7 Fe at 2.46 to 2.70 Å, 3 Cr (1 at 2.71 and 2 at 2.74 Å) and 2 Y at 3.03 Å [distorted icosahedron]", "Fe5": "7 Fe at 2.40 to 2.58 Å, 3 Cr (2 at 2.64 and 1 at 2.68 Å) and 2 Y at 3.19 and 3.32 Å [icosahedron]"}, "lowest_mixture_of_other_formulas": [{"formula": "Fe", "share_of_atoms": 0.397}, {"formula": "Y6Fe23", "space_group": "Fm-3m", "share_of_atoms": 0.372, "formation_energy_eV_per_atom": -0.017, "structure_is_from": "the Materials Project"}, {"formula": "Cr", "share_of_atoms": 0.231}], "energy_above_that_mixture_meV_per_atom": 96}, "structure": {"cell": {"a": 4.848, "b": 8.468, "c": 8.617}, "sites": [["Y", "2a", 0, 0, 0], ["Cr", "2a", 0, 0, 0.367], ["Cr", "4d", 0, 0.3653, 0.0097], ["Fe", "2a", 0, 0, 0.6503], ["Fe", "2b", 0, 0.5, 0.2951], ["Fe", "2b", 0, 0.5, 0.7174], ["Fe", "4d", 0, 0.285, 0.5111], ["Fe", "8e", 0.2525, 0.2528, 0.2575]], "relaxed_in": "r²SCAN", "before_relaxation": {"source": "a calculated one from the Materials Project", "space_group": "Imm2", "cell": {"a": 4.705, "b": 8.325, "c": 8.41}, "sites": [["Y", "2a", 0, 0, 0], ["Cr", "2a", 0, 0, 0.3659], ["Cr", "4d", 0, 0.3687, 0.0077], ["Fe", "2a", 0, 0, 0.6389], ["Fe", "2b", 0, 0.5, 0.2794], ["Fe", "2b", 0, 0.5, 0.7325], ["Fe", "4d", 0, 0.2736, 0.5059], ["Fe", "8e", 0.2498, 0.2476, 0.2549]]}}, "notes_on_the_results": {"notes": ["The formation energy is relative to hcp Y (ferromagnetic in r²SCAN, unlike the real metal; the moments lower that metal by about 40 meV per Y atom), antiferromagnetic bcc Cr and ferromagnetic bcc Fe.", "Another structure of this formula, one from the Materials Project in space group Imm2 too, with much the same sites, lies 26 meV per atom above the crystal.", "In its magnetic order, a distortion shifts atoms by up to 0.06 Å, which is averaged out in the structure that is given."]}, "run_times": {"relaxation_and_ground_state": ["r²SCAN single point (13 atoms, 75 k-points, spin-polarised): 2.6 min on 4 vCPUs (Intel Xeon 6975P-C).", "r²SCAN single point, 3 runs (13 atoms, spin-polarised, light settings): from 4.1 min (288 k-points) to 5.8 min (256 k-points) on 16 vCPUs (AMD EPYC), summing to 14 min.", "r²SCAN relaxation (13 atoms, 256 k-points, spin-polarised, 7 steps): 51 s on 16 vCPUs (Intel Xeon).", "r²SCAN single point (13 atoms, 288 k-points, light settings): 17 s on 4 vCPUs (AMD EPYC).", "r²SCAN single point, 78 runs (spin-polarised): from 13 s (13 atoms, 256 k-points, light settings) to 2.1 min (26 atoms, 144 k-points, light settings) on 16 vCPUs, summing to 46 min.", "r²SCAN single point (13 atoms, 540 k-points, spin-polarised): 23 s on 16 vCPUs (AMD EPYC).", "r²SCAN relaxation, 4 runs (13 atoms, spin-polarised): from 35 s (180 k-points, 7 steps) to 71 s (256 k-points, 8 steps) on 16 vCPUs (AMD EPYC), summing to 3.7 min.", "r²SCAN single point with band energies, 2 runs (13 atoms, 500 k-points, bands at 181 k-points, spin-polarised): 60 to 67 s each on 16 vCPUs (AMD EPYC).", "Together these used 18 vCPU-hours."]}}